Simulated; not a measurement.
{"formula": "C2H3CuN4", "space_group": "P2_1/c", "property": "effective masses", "method": {"name": "r²SCAN+rVV10 without spin–orbit coupling or phonons, as the bare bands' conductivity masses, averaged over each edge's carriers at 300 K", "program": "The DFT code and BoltzTraP2 26.3.1"}, "notes": ["The layers lie in the bc plane.", "A carrier's mass is the harmonic mean over directions.", "The distance to the next band is the least at one k-point, among the states within 0.1 eV of the edge.", "Values are capped at 50 mₑ. A heavier mass is only rough, and the interpolation's noise can make it far too light.", "Coordinates of k are in the reciprocal axes of the conventional cell.", "The remaining notes are on the crystal's structure and ground state.", "The gap in r²SCAN+rVV10 is typically 20 to 30% too narrow, by our tests."], "caution": "Some of these results are doubtful; see the notes after them.", "structure": {"cell": {"a": 8.082, "b": 10.222, "c": 10.409, "beta": 120.83}, "sites": [["Cu", "4e", 0.1552, 0.1155, 0.1604], ["Cu", "4e", 0.295, 0.6176, 0.4881], ["C", "4e", 0.1158, 0.2435, 0.3994], ["C", "4e", 0.2256, 0.1255, 0.804], ["C", "4e", 0.2728, 0.6157, 0.8669], ["C", "4e", 0.3637, 0.7462, 0.2648], ["N", "4e", 0.0478, 0.132, 0.4298], ["N", "4e", 0.1563, 0.2484, 0.7887], ["N", "4e", 0.1555, 0.1466, 0.9779], ["N", "4e", 0.2278, 0.0605, 0.9151], ["N", "4e", 0.2611, 0.5553, 0.7507], ["N", "4e", 0.3213, 0.6455, 0.683], ["N", "4e", 0.334, 0.7414, 0.8809], ["N", "4e", 0.4166, 0.631, 0.2287], ["H", "4e", 0.0214, 0.6514, 0.0141], ["H", "4e", 0.0369, 0.5789, 0.1639], ["H", "4e", 0.2378, 0.5682, 0.9427], ["H", "4e", 0.273, 0.0844, 0.7327], ["H", "4e", 0.4801, 0.6437, 0.1671], ["H", "4e", 0.5002, 0.5741, 0.3194]], "relaxed_in": "r²SCAN+rVV10", "starting_structure": "a measured one from the Crystallography Open Database"}, "values": {"electron_mass_mₑ": 3.3, "electron_masses_by_direction_mₑ": {"along a": 1.9, "along b": 3.8, "normal to the ab plane": 8.4}, "electron_mass_within_layers_mₑ": 4.0, "electron_density_of_states_mass_mₑ": 4.8, "effective_density_of_conduction_states_at_300_K_per_cm3": 2.7e+20, "conduction_bottom_at": "near k = (0, 0.22, 0)", "distance_to_the_next_conduction_band_eV": 0.0, "hole_mass_mₑ": 3.8, "hole_masses_by_direction_mₑ": {"along b": 2.4, "along c": 2.8, "normal to the bc plane": "over 50"}, "hole_mass_within_layers_mₑ": 2.6, "hole_density_of_states_mass_mₑ": 6.1, "effective_density_of_valence_states_at_300_K_per_cm3": 3.8e+20, "valence_top_at": "Γ", "distance_to_the_next_valence_band_eV": 0.01}, "ground_state": {"method": "r²SCAN+rVV10", "program": "dft", "energy_above_hull_meV_per_atom": 148, "magnetic_order": "none"}, "notes_on_the_results": {"notes": ["Holes, whose edge lies at Γ: 2.38 mₑ along b, 2.77 along c and 77 normal to the bc plane, with a harmonic mean of 3.77. Within the layers the mass runs from 2.38 mₑ along b to 2.77 along c, with a harmonic mean of 2.56. Their density-of-states mass, with all bands and valleys, is 6.14 mₑ. At the edge's own wavevector, the next band lies 0.07 eV lower. Among the states within 0.1 eV of the edge, that vertical distance falls to about 0.01 eV.", "The remaining notes are on the crystal's structure and ground state.", "Its volume ends 9% smaller than in the measured structure from which it began. The calculation leaves out thermal and zero-point expansion."], "on_the_method": {"known_error": "We have no test on bands as narrow as its electrons' and holes', whose masses depend strongly on the functional, and whose real carriers often hop as small polarons."}}, "run_times": {"this_property": ["r²SCAN+rVV10 single point with band energies, 6 runs (80 atoms, 16 k-points): from 6 s (bands at 2 k-points) to 4.5 min (bands at 320 k-points) on 16 vCPUs, summing to 8.5 min.", "BoltzTraP2, band interpolation and Boltzmann transport (80 atoms, 13 bands, 435 irreducible k-points): 3 s on 4 vCPUs (AMD EPYC).", "Together these used 2.3 vCPU-hours."]}}